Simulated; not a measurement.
{"formula": "Zn3As2", "space_group": "P4_2/nmc", "property": "relaxed structure and ground state", "method": {"name": "PBE", "program": "VASP 6.6.1", "in_general": "The crystal is relaxed with density functional theory in VASP, a plane-wave PAW code, using PBE, a GGA functional, with spin. DFT starts from a learned potential's guess (PET-MAD or PET-OMat) where that lies near the starting structure, and from the starting structure too where the guess goes far. A few collinear magnetic orders are tried wherever a moment survives, and the relaxation keeps the starting symmetry unless such an order lowers it. All this is at 0 K, for perfectly ordered crystals, without zero-point energy, spin–orbit coupling, a Hubbard U or long-range dispersion forces. VASP gives the energies, forces and stresses, and our own optimiser moves the atoms and the cell, with the stress corrected for the finite cutoff."}, "values": {"volume_Å3_per_atom": 21.18, "density_g_per_cm3": 5.43, "formation_energy_eV_per_atom": -0.145, "band_gap_eV": 0.0, "magnetic_order": "none"}, "structure": {"origin_choice": 2, "cell": {"a": 8.442, "c": 11.886}, "sites": [["Zn", "8g", 0.25, 0.0304, 0.1374], ["Zn", "8g", 0.25, 0.5024, 0.3959], ["Zn", "8g", 0.25, 0.5286, 0.8613], ["As", "4c", 0.75, 0.25, 0.0017], ["As", "4d", 0.25, 0.25, 0.4969], ["As", "8f", 0.0015, 0.9985, 0.25]], "relaxed_in": "PBE", "starting_structure": "a calculated one from the Materials Project", "before_relaxation": {"space_group": "P4_2/nmc", "origin_choice": 2, "cell": {"a": 8.327, "c": 11.736}, "sites": [["Zn", "8g", 0.25, 0.0304, 0.1362], ["Zn", "8g", 0.25, 0.5032, 0.3962], ["Zn", "8g", 0.25, 0.528, 0.8601], ["As", "4c", 0.75, 0.25, 0.0033], ["As", "4d", 0.25, 0.25, 0.4963], ["As", "8f", 0.0023, 0.9977, 0.25]]}}, "notes_on_the_results": {"notes": ["Relaxed Zn₃As₂: space group P4_2/nmc, 40 atoms in the primitive cell, 21.18 Å³ per atom, 5.43 g/cm³", "Neighbours: Zn1 has 4 As (3 at 2.50 and 1 at 2.89 Å) and 3 Zn (1 at 3.08 and 2 at 3.18 Å) [ZnAs₄ tetrahedron, uneven bonds, angles 103 to 116°]. Zn2 has 4 As (1 at 2.44, 1 at 2.45 and 2 at 2.72 Å) and 5 Zn (1 at 3.08, 2 at 3.18 and 2 at 3.20 Å) [ZnAs₄ tetrahedron, uneven bonds, angles 101 to 120°]. Zn3 has 4 As (1 at 2.48, 2 at 2.51 and 1 at 2.85 Å) and 2 Zn at 3.20 Å [ZnAs₄ tetrahedron, uneven bonds, angles 102 to 115°]. As1 has 6 Zn (2 at 2.44, 2 at 2.48 and 2 at 2.89 Å). As2 has 6 Zn (2 at 2.45, 2 at 2.50 and 2 at 2.85 Å). As3 has 6 Zn (2 at 2.50, 2 at 2.51 and 2 at 2.72 Å).", "Formation energy: −0.145 eV per atom, from hcp Zn (space group P6_3/mmc) and grey As (space group R-3m).", "Magnetism: no moments. No lower state came from starting with parallel spins.", "Band gap (PBE): none, as the valence and conduction bands overlap, by at least 0.05 eV. The density of states at the Fermi level, averaged over about 0.1 eV, is under 0.02 per eV per atom."]}, "run_times": {"this_calculation": ["The learned potential PET-MAD, first guess at the structure, which DFT may not use (40 atoms): 9 s on 4 vCPUs (AMD EPYC).", "VASP, PBE single point, 4 runs (40 atoms): from 2.9 min (8 k-points, spin-polarised, light settings) to 8.0 min (36 k-points, spin-polarised, light settings) on 32 vCPUs, summing to 21 min.", "The learned potential PET-OMat, finite-difference Hessian to precondition DFT's relaxation (40 atoms): 12 s on 4 vCPUs (AMD EPYC).", "VASP, PBE relaxation (40 atoms, 36 k-points, 4 steps): 20 min on 32 vCPUs (Intel Xeon).", "VASP, PBE single point with band energies (40 atoms, 64 k-points, bands at 135 k-points): 62 min on 32 vCPUs (AMD EPYC).", "Together these used 55 vCPU-hours."]}}